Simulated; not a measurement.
{"series": "A free film of hexagonal (P-3m1) La2O3 with (01-11) faces, 6 layers of cations thick, in a 2×1 cell, at its crystal's own lattice, with both faces ended alike", "what_changes": "the ending", "about": "These values are gathered from the members' own records, and the series may have further members that aren't given here. A pair of members is compared in the methods that have both. The methods disagree on it if two put it in opposite orders, each by more than any stated margin, and it's otherwise too close to tell if one is within that margin. Signs are counted likewise. A percentage is null where the mean size is within the margin. Agreement between methods doesn't show that they're right.", "quantities": [{"quantity": "the mean surface energy of its two faces, against free H2O at 0 K, in J/m²", "methods_and_checks": ["Single points, in VASP unless another code is named, on r²SCAN+rVV10 structures that the learned potential PET-MAD searched, at 0 K with static nuclei. One-shot HSE06 is HSE06's energy and levels on r²SCAN+rVV10's orbitals, without self-consistency. r²SCAN+rVV10's adsorption energies of water, with no vibrations, against 10 heats measured on oxides' powders: 39% off on average (our mark is 25%), and 10 are too large in size; the changes between them are 59% off (mark 50%), and 26 of 33 go the right way. This missed our marks. r²SCAN+rVV10's adsorption energies of water and ammonia, with no vibrations, against 6 from thermal desorption off single faces of TiO2 and MgO: 24% off on average (our mark is 25%), and 5 are too large in size; the changes between them are 40% off (mark 50%), and 6 of 6 go the right way. This met our marks. r²SCAN+rVV10's surface energies with water, against 7 measured on powders: 62% off on average (our mark is 25%), and 0 are too large in size; the changes between them are 92% off (mark 50%), and 13 of 17 go the right way. This missed our marks. A search with twice the effort, from another seed, found a lower form, by over 0.02 J/m², in 3 of 34 films with an ending or moved ions that keep their phase. The largest gain was 0.09 J/m², or 8% of their mean surface energy. The records give the forms so found, but a film with no such start may have missed as much."], "members": [{"member": "1 × (H2O taken up) on each face", "r²SCAN+rVV10": 0.43, "r²SCAN": 0.278, "PBEsol": 0.259, "LDA": 0.296, "one-shot HSE06": 0.211}, {"member": "3 × (H2O taken up) on each face", "r²SCAN+rVV10": -0.325, "r²SCAN": -0.4, "PBEsol": -0.357, "LDA": -0.502, "one-shot HSE06": -0.361}, {"member": "5 × (H2O taken up) on each face", "r²SCAN+rVV10": -0.798, "r²SCAN": -0.793, "PBEsol": -0.81, "LDA": -1.206, "one-shot HSE06": -0.655}, {"member": "8 × (H2O taken up) on each face", "note": "Some of its molecules are on no cation, and its levels depend on how those are turned, so they aren't compared.", "r²SCAN+rVV10": -1.577, "r²SCAN": -1.45, "PBEsol": -1.381, "LDA": -2.061, "one-shot HSE06": -1.155}], "agreement": {"margin": 0.02, "all methods": {"on_each_member's_sign": {"agree": 4, "disagree": 0}, "on_each_pair's_order": {"agree": 6, "disagree": 0}}, "r²SCAN against r²SCAN+rVV10": {"on_each_member's_sign": {"agree": 4, "disagree": 0}, "on_each_pair's_order": {"agree": 6, "disagree": 0}, "mean_difference": -0.0237, "mean_absolute_difference_as_percent_of_the_mean_size": 11.5, "mean_absolute_difference_in_changes_between_members_as_percent_of_their_mean_size": 14.1}, "PBEsol against r²SCAN+rVV10": {"on_each_member's_sign": {"agree": 4, "disagree": 0}, "on_each_pair's_order": {"agree": 6, "disagree": 0}, "mean_difference": -0.00475, "mean_absolute_difference_as_percent_of_the_mean_size": 13.1, "mean_absolute_difference_in_changes_between_members_as_percent_of_their_mean_size": 17.3}, "LDA against r²SCAN+rVV10": {"on_each_member's_sign": {"agree": 4, "disagree": 0}, "on_each_pair's_order": {"agree": 6, "disagree": 0}, "mean_difference": -0.301, "mean_absolute_difference_as_percent_of_the_mean_size": 38.4, "mean_absolute_difference_in_changes_between_members_as_percent_of_their_mean_size": 19.7}, "one-shot HSE06 against r²SCAN+rVV10": {"on_each_member's_sign": {"agree": 4, "disagree": 0}, "on_each_pair's_order": {"agree": 6, "disagree": 0}, "mean_difference": 0.0775, "mean_absolute_difference_as_percent_of_the_mean_size": 26.2, "mean_absolute_difference_in_changes_between_members_as_percent_of_their_mean_size": 32.4}}}, {"quantity": "the film's energy over the compound's usual crystal, against free H2O at 0 K, in meV per cation", "methods_and_checks": ["Single points, in VASP unless another code is named, on r²SCAN+rVV10 structures that the learned potential PET-MAD searched, at 0 K with static nuclei. One-shot HSE06 is HSE06's energy and levels on r²SCAN+rVV10's orbitals, without self-consistency. r²SCAN+rVV10's adsorption energies of water, with no vibrations, against 10 heats measured on oxides' powders: 39% off on average (our mark is 25%), and 10 are too large in size; the changes between them are 59% off (mark 50%), and 26 of 33 go the right way. This missed our marks. r²SCAN+rVV10's adsorption energies of water and ammonia, with no vibrations, against 6 from thermal desorption off single faces of TiO2 and MgO: 24% off on average (our mark is 25%), and 5 are too large in size; the changes between them are 40% off (mark 50%), and 6 of 6 go the right way. This met our marks. r²SCAN+rVV10's surface energies with water, against 7 measured on powders: 62% off on average (our mark is 25%), and 0 are too large in size; the changes between them are 92% off (mark 50%), and 13 of 17 go the right way. This missed our marks. A search with twice the effort, from another seed, found a lower form, by over 0.02 J/m², in 3 of 34 films with an ending or moved ions that keep their phase. The largest gain was 0.09 J/m², or 8% of their mean surface energy. The records give the forms so found, but a film with no such start may have missed as much."], "members": [{"member": "1 × (H2O taken up) on each face", "r²SCAN+rVV10": 122.3, "r²SCAN": 79.2, "PBEsol": 73.8, "LDA": 84.1, "one-shot HSE06": 60.1}, {"member": "3 × (H2O taken up) on each face", "r²SCAN+rVV10": -92.6, "r²SCAN": -113.8, "PBEsol": -101.7, "LDA": -143.0, "one-shot HSE06": -102.6}, {"member": "5 × (H2O taken up) on each face", "r²SCAN+rVV10": -227.1, "r²SCAN": -225.7, "PBEsol": -230.6, "LDA": -343.3, "one-shot HSE06": -186.4}, {"member": "8 × (H2O taken up) on each face", "note": "Some of its molecules are on no cation, and its levels depend on how those are turned, so they aren't compared.", "r²SCAN+rVV10": -448.7, "r²SCAN": -412.7, "PBEsol": -393.1, "LDA": -586.6, "one-shot HSE06": -328.7}], "agreement": {"margin": 3.0, "all methods": {"on_each_member's_sign": {"agree": 4, "disagree": 0}, "on_each_pair's_order": {"agree": 6, "disagree": 0}}, "r²SCAN against r²SCAN+rVV10": {"on_each_member's_sign": {"agree": 4, "disagree": 0}, "on_each_pair's_order": {"agree": 6, "disagree": 0}, "mean_difference": -6.72, "mean_absolute_difference_as_percent_of_the_mean_size": 11.4, "mean_absolute_difference_in_changes_between_members_as_percent_of_their_mean_size": 14.1}, "PBEsol against r²SCAN+rVV10": {"on_each_member's_sign": {"agree": 4, "disagree": 0}, "on_each_pair's_order": {"agree": 6, "disagree": 0}, "mean_difference": -1.38, "mean_absolute_difference_as_percent_of_the_mean_size": 13.1, "mean_absolute_difference_in_changes_between_members_as_percent_of_their_mean_size": 17.2}, "LDA against r²SCAN+rVV10": {"on_each_member's_sign": {"agree": 4, "disagree": 0}, "on_each_pair's_order": {"agree": 6, "disagree": 0}, "mean_difference": -85.7, "mean_absolute_difference_as_percent_of_the_mean_size": 38.5, "mean_absolute_difference_in_changes_between_members_as_percent_of_their_mean_size": 19.8}, "one-shot HSE06 against r²SCAN+rVV10": {"on_each_member's_sign": {"agree": 4, "disagree": 0}, "on_each_pair's_order": {"agree": 6, "disagree": 0}, "mean_difference": 22.1, "mean_absolute_difference_as_percent_of_the_mean_size": 26.1, "mean_absolute_difference_in_changes_between_members_as_percent_of_their_mean_size": 32.3}}}, {"quantity": "the film's gap, in eV", "methods_and_checks": [{"for": ["1 × (H2O taken up) on each face", "3 × (H2O taken up) on each face", "5 × (H2O taken up) on each face", "8 × (H2O taken up) on each face", "3 × (HF taken up) on each face", "5 × (HF taken up) on each face", "3 × (HCl taken up) on each face", "1 × (NH3 taken up) on each face", "3 × (NH3 taken up) on each face", "3 × (O replaced by NH) on each face"], "about": "Single points, in VASP unless another code is named, on r²SCAN+rVV10 structures that the learned potential PET-MAD searched, at 0 K with static nuclei. One-shot HSE06 is HSE06's energy and levels on r²SCAN+rVV10's orbitals, without self-consistency. The crystals' ionisation energies in HSE06, one-shot or self-consistent, against 9 from photoemission on oxides and GaN: 7% off on average (our mark is 10%), and 3 are too large in size; the changes between them are 71% off (mark 50%), and 24 of 27 go the right way. This missed our marks. A search with twice the effort, from another seed, found a lower form, by over 0.02 J/m², in 3 of 34 films with an ending or moved ions that keep their phase. The largest gain was 0.09 J/m², or 8% of their mean surface energy. The records give the forms so found, but a film with no such start may have missed as much. With hydrogen on the faces, the levels depend on which of several nearly tied arrangements is lowest. In 33 of our first 94 watered films with several forms, those within 0.1 eV of each other differed by over 0.5 eV in the vacuum's step, and by up to 1.9 eV, or 30% of an ionisation energy. One-shot gaps are wider than self-consistent ones by 10% in TiO2, 32% in CeO2, and within 5% of them in our other compounds that had both."}, {"for": ["1 × (O replaced by 2 F) on each face", "3 × (O replaced by 2 F) on each face", "1 × (O replaced by 2 Cl) on each face", "1 × (3 O replaced by 2 N) on each face", "2 × (O added as a peroxide) on each face"], "about": "Single points, in VASP unless another code is named, on r²SCAN+rVV10 structures that the learned potential PET-MAD searched, at 0 K with static nuclei. One-shot HSE06 is HSE06's energy and levels on r²SCAN+rVV10's orbitals, without self-consistency. The crystals' ionisation energies in HSE06, one-shot or self-consistent, against 9 from photoemission on oxides and GaN: 7% off on average (our mark is 10%), and 3 are too large in size; the changes between them are 71% off (mark 50%), and 24 of 27 go the right way. This missed our marks. A search with twice the effort, from another seed, found a lower form, by over 0.02 J/m², in 3 of 34 films with an ending or moved ions that keep their phase. The largest gain was 0.09 J/m², or 8% of their mean surface energy. The records give the forms so found, but a film with no such start may have missed as much. One-shot gaps are wider than self-consistent ones by 10% in TiO2, 32% in CeO2, and within 5% of them in our other compounds that had both."}], "members": [{"member": "1 × (H2O taken up) on each face", "r²SCAN+rVV10": 4.16, "one-shot HSE06": 5.12}, {"member": "3 × (H2O taken up) on each face", "r²SCAN+rVV10": 4.24, "one-shot HSE06": 5.44}, {"member": "5 × (H2O taken up) on each face", "r²SCAN+rVV10": 4.18, "one-shot HSE06": 5.43}, {"member": "8 × (H2O taken up) on each face", "note": "Some of its molecules are on no cation, and its levels depend on how those are turned, so they aren't compared."}, {"member": "3 × (HF taken up) on each face", "r²SCAN+rVV10": 4.25, "one-shot HSE06": 5.48}, {"member": "5 × (HF taken up) on each face", "r²SCAN+rVV10": 4.3, "one-shot HSE06": 5.56}, {"member": "3 × (HCl taken up) on each face", "r²SCAN+rVV10": 4.19, "one-shot HSE06": 5.45}, {"member": "1 × (NH3 taken up) on each face", "r²SCAN+rVV10": 3.64, "one-shot HSE06": 4.5}, {"member": "3 × (NH3 taken up) on each face", "note": "Some of its molecules are on no cation, and its levels depend on how those are turned, so they aren't compared."}, {"member": "1 × (O replaced by 2 F) on each face", "r²SCAN+rVV10": 4.26, "one-shot HSE06": 5.49}, {"member": "3 × (O replaced by 2 F) on each face", "r²SCAN+rVV10": 4.28, "one-shot HSE06": 5.52}, {"member": "1 × (O replaced by 2 Cl) on each face", "r²SCAN+rVV10": 4.22, "one-shot HSE06": 5.43}, {"member": "3 × (O replaced by NH) on each face", "r²SCAN+rVV10": 2.75, "one-shot HSE06": 3.5}, {"member": "1 × (3 O replaced by 2 N) on each face", "r²SCAN+rVV10": 2.0, "one-shot HSE06": 2.68}, {"member": "2 × (O added as a peroxide) on each face", "r²SCAN+rVV10": 3.94, "one-shot HSE06": 5.28}], "agreement": {"margin": 0.05, "one-shot HSE06 against r²SCAN+rVV10": {"on_each_member's_sign": {"agree": 13, "disagree": 0}, "on_each_pair's_order": {"agree": 55, "disagree": 1, "too_close_to_tell": 22}, "mean_difference": 1.11, "mean_absolute_difference_as_percent_of_the_mean_size": 28.7, "mean_absolute_difference_in_changes_between_members_as_percent_of_their_mean_size": 36.2}}}, {"quantity": "the crystal's ionisation energy through the film's faces, as their mean, in eV", "methods_and_checks": [{"for": ["1 × (H2O taken up) on each face", "3 × (H2O taken up) on each face", "5 × (H2O taken up) on each face", "8 × (H2O taken up) on each face", "3 × (HF taken up) on each face", "5 × (HF taken up) on each face", "3 × (HCl taken up) on each face", "1 × (NH3 taken up) on each face", "3 × (NH3 taken up) on each face", "3 × (O replaced by NH) on each face"], "about": "Single points, in VASP unless another code is named, on r²SCAN+rVV10 structures that the learned potential PET-MAD searched, at 0 K with static nuclei. One-shot HSE06 is HSE06's energy and levels on r²SCAN+rVV10's orbitals, without self-consistency. The crystals' ionisation energies in HSE06, one-shot or self-consistent, against 9 from photoemission on oxides and GaN: 7% off on average (our mark is 10%), and 3 are too large in size; the changes between them are 71% off (mark 50%), and 24 of 27 go the right way. This missed our marks. A search with twice the effort, from another seed, found a lower form, by over 0.02 J/m², in 3 of 34 films with an ending or moved ions that keep their phase. The largest gain was 0.09 J/m², or 8% of their mean surface energy. The records give the forms so found, but a film with no such start may have missed as much. With hydrogen on the faces, the levels depend on which of several nearly tied arrangements is lowest. In 33 of our first 94 watered films with several forms, those within 0.1 eV of each other differed by over 0.5 eV in the vacuum's step, and by up to 1.9 eV, or 30% of an ionisation energy. One-shot gaps are wider than self-consistent ones by 10% in TiO2, 32% in CeO2, and within 5% of them in our other compounds that had both."}, {"for": ["1 × (O replaced by 2 F) on each face", "3 × (O replaced by 2 F) on each face", "1 × (O replaced by 2 Cl) on each face", "1 × (3 O replaced by 2 N) on each face", "2 × (O added as a peroxide) on each face"], "about": "Single points, in VASP unless another code is named, on r²SCAN+rVV10 structures that the learned potential PET-MAD searched, at 0 K with static nuclei. One-shot HSE06 is HSE06's energy and levels on r²SCAN+rVV10's orbitals, without self-consistency. The crystals' ionisation energies in HSE06, one-shot or self-consistent, against 9 from photoemission on oxides and GaN: 7% off on average (our mark is 10%), and 3 are too large in size; the changes between them are 71% off (mark 50%), and 24 of 27 go the right way. This missed our marks. A search with twice the effort, from another seed, found a lower form, by over 0.02 J/m², in 3 of 34 films with an ending or moved ions that keep their phase. The largest gain was 0.09 J/m², or 8% of their mean surface energy. The records give the forms so found, but a film with no such start may have missed as much. One-shot gaps are wider than self-consistent ones by 10% in TiO2, 32% in CeO2, and within 5% of them in our other compounds that had both."}], "members": [{"member": "1 × (H2O taken up) on each face", "r²SCAN+rVV10": 5.34, "one-shot HSE06": 6.06}, {"member": "3 × (H2O taken up) on each face", "r²SCAN+rVV10": 5.51, "one-shot HSE06": 6.23}, {"member": "5 × (H2O taken up) on each face", "r²SCAN+rVV10": 5.88, "one-shot HSE06": 6.6}, {"member": "8 × (H2O taken up) on each face", "note": "Some of its molecules are on no cation, and its levels depend on how those are turned, so they aren't compared."}, {"member": "3 × (HF taken up) on each face", "r²SCAN+rVV10": 5.74, "one-shot HSE06": 6.46}, {"member": "5 × (HF taken up) on each face", "r²SCAN+rVV10": 6.28, "one-shot HSE06": 7.0}, {"member": "3 × (HCl taken up) on each face", "r²SCAN+rVV10": 7.49, "one-shot HSE06": 8.2}, {"member": "1 × (NH3 taken up) on each face", "r²SCAN+rVV10": 5.17, "one-shot HSE06": 5.89}, {"member": "3 × (NH3 taken up) on each face", "note": "Some of its molecules are on no cation, and its levels depend on how those are turned, so they aren't compared."}, {"member": "1 × (O replaced by 2 F) on each face", "r²SCAN+rVV10": 5.94, "one-shot HSE06": 6.66}, {"member": "3 × (O replaced by 2 F) on each face", "r²SCAN+rVV10": 6.54, "one-shot HSE06": 7.26}, {"member": "1 × (O replaced by 2 Cl) on each face", "r²SCAN+rVV10": 7.4, "one-shot HSE06": 8.12}, {"member": "3 × (O replaced by NH) on each face", "r²SCAN+rVV10": 5.19, "one-shot HSE06": 5.91}, {"member": "1 × (3 O replaced by 2 N) on each face", "r²SCAN+rVV10": 4.47, "one-shot HSE06": 5.18}, {"member": "2 × (O added as a peroxide) on each face", "r²SCAN+rVV10": 6.19, "one-shot HSE06": 6.91}], "agreement": {"margin": 0.05, "one-shot HSE06 against r²SCAN+rVV10": {"on_each_member's_sign": {"agree": 13, "disagree": 0}, "on_each_pair's_order": {"agree": 77, "disagree": 0, "too_close_to_tell": 1}, "mean_difference": 0.718, "mean_absolute_difference_as_percent_of_the_mean_size": 12.1, "mean_absolute_difference_in_changes_between_members_as_percent_of_their_mean_size": 0.3}}}, {"quantity": "the energy of the change from the bare film, against free H2O at 0 K, in eV for each (H2O taken up)", "methods_and_checks": ["Single points, in VASP unless another code is named, on r²SCAN+rVV10 structures that the learned potential PET-MAD searched, at 0 K with static nuclei. One-shot HSE06 is HSE06's energy and levels on r²SCAN+rVV10's orbitals, without self-consistency. r²SCAN+rVV10's adsorption energies of water, with no vibrations, against 10 heats measured on oxides' powders: 39% off on average (our mark is 25%), and 10 are too large in size; the changes between them are 59% off (mark 50%), and 26 of 33 go the right way. This missed our marks. r²SCAN+rVV10's adsorption energies of water and ammonia, with no vibrations, against 6 from thermal desorption off single faces of TiO2 and MgO: 24% off on average (our mark is 25%), and 5 are too large in size; the changes between them are 40% off (mark 50%), and 6 of 6 go the right way. This met our marks. r²SCAN+rVV10's surface energies with water, against 7 measured on powders: 62% off on average (our mark is 25%), and 0 are too large in size; the changes between them are 92% off (mark 50%), and 13 of 17 go the right way. This missed our marks. A search with twice the effort, from another seed, found a lower form, by over 0.02 J/m², in 3 of 34 films with an ending or moved ions that keep their phase. The largest gain was 0.09 J/m², or 8% of their mean surface energy. The records give the forms so found, but a film with no such start may have missed as much."], "members": [{"member": "1 × (H2O taken up) on each face", "r²SCAN+rVV10": -1.716, "r²SCAN": -1.616, "PBEsol": -1.575, "LDA": -1.912, "one-shot HSE06": -1.579}, {"member": "3 × (H2O taken up) on each face", "r²SCAN+rVV10": -1.432, "r²SCAN": -1.311, "PBEsol": -1.227, "LDA": -1.546, "one-shot HSE06": -1.177}, {"member": "5 × (H2O taken up) on each face", "r²SCAN+rVV10": -1.182, "r²SCAN": -1.055, "PBEsol": -1.045, "LDA": -1.408, "one-shot HSE06": -0.907}, {"member": "8 × (H2O taken up) on each face", "note": "Some of its molecules are on no cation, and its levels depend on how those are turned, so they aren't compared.", "r²SCAN+rVV10": -1.071, "r²SCAN": -0.94, "PBEsol": -0.897, "LDA": -1.245, "one-shot HSE06": -0.781}], "agreement": {"margin": 0.03, "all methods": {"on_each_member's_sign": {"agree": 4, "disagree": 0}, "on_each_pair's_order": {"agree": 6, "disagree": 0}}, "r²SCAN against r²SCAN+rVV10": {"on_each_member's_sign": {"agree": 4, "disagree": 0}, "on_each_pair's_order": {"agree": 6, "disagree": 0}, "mean_difference": 0.12, "mean_absolute_difference_as_percent_of_the_mean_size": 8.9, "mean_absolute_difference_in_changes_between_members_as_percent_of_their_mean_size": 4.5}, "PBEsol against r²SCAN+rVV10": {"on_each_member's_sign": {"agree": 4, "disagree": 0}, "on_each_pair's_order": {"agree": 6, "disagree": 0}, "mean_difference": 0.164, "mean_absolute_difference_as_percent_of_the_mean_size": 12.2, "mean_absolute_difference_in_changes_between_members_as_percent_of_their_mean_size": 10.8}, "LDA against r²SCAN+rVV10": {"on_each_member's_sign": {"agree": 4, "disagree": 0}, "on_each_pair's_order": {"agree": 6, "disagree": 0}, "mean_difference": -0.178, "mean_absolute_difference_as_percent_of_the_mean_size": 13.1, "mean_absolute_difference_in_changes_between_members_as_percent_of_their_mean_size": 16.4}, "one-shot HSE06 against r²SCAN+rVV10": {"on_each_member's_sign": {"agree": 4, "disagree": 0}, "on_each_pair's_order": {"agree": 6, "disagree": 0}, "mean_difference": 0.239, "mean_absolute_difference_as_percent_of_the_mean_size": 17.7, "mean_absolute_difference_in_changes_between_members_as_percent_of_their_mean_size": 21.9}}}, {"quantity": "the mean surface stress, in N/m", "methods_and_checks": ["Single points, in VASP unless another code is named, on r²SCAN+rVV10 structures that the learned potential PET-MAD searched, at 0 K with static nuclei. One-shot HSE06 is HSE06's energy and levels on r²SCAN+rVV10's orbitals, without self-consistency. It hasn't been checked against measurements. A search with twice the effort, from another seed, found a lower form, by over 0.02 J/m², in 3 of 34 films with an ending or moved ions that keep their phase. The largest gain was 0.09 J/m², or 8% of their mean surface energy. The records give the forms so found, but a film with no such start may have missed as much."], "members": [{"member": "1 × (H2O taken up) on each face", "r²SCAN+rVV10": 0.19}, {"member": "3 × (H2O taken up) on each face", "r²SCAN+rVV10": 0.95}, {"member": "5 × (H2O taken up) on each face", "r²SCAN+rVV10": 0.02}, {"member": "8 × (H2O taken up) on each face", "note": "Some of its molecules are on no cation, and its levels depend on how those are turned, so they aren't compared.", "r²SCAN+rVV10": -1.98}, {"member": "3 × (HF taken up) on each face", "r²SCAN+rVV10": 1.18}, {"member": "5 × (HF taken up) on each face", "r²SCAN+rVV10": -1.29}, {"member": "3 × (HCl taken up) on each face", "r²SCAN+rVV10": -0.96}, {"member": "1 × (NH3 taken up) on each face", "r²SCAN+rVV10": 1.26}, {"member": "3 × (NH3 taken up) on each face", "note": "Some of its molecules are on no cation, and its levels depend on how those are turned, so they aren't compared.", "r²SCAN+rVV10": 1.34}, {"member": "1 × (O replaced by 2 F) on each face", "r²SCAN+rVV10": 0.88}, {"member": "3 × (O replaced by 2 F) on each face", "r²SCAN+rVV10": 0.19}, {"member": "1 × (O replaced by 2 Cl) on each face", "r²SCAN+rVV10": 0.66}, {"member": "3 × (O replaced by NH) on each face", "r²SCAN+rVV10": -0.38}, {"member": "1 × (3 O replaced by 2 N) on each face", "r²SCAN+rVV10": 0.87}, {"member": "2 × (O added as a peroxide) on each face", "r²SCAN+rVV10": 0.97}]}, {"quantity": "the mean surface energy of its two faces, against free HF at 0 K, in J/m²", "methods_and_checks": ["Single points, in VASP unless another code is named, on r²SCAN+rVV10 structures that the learned potential PET-MAD searched, at 0 K with static nuclei. One-shot HSE06 is HSE06's energy and levels on r²SCAN+rVV10's orbitals, without self-consistency. It hasn't been checked against measurements. A search with twice the effort, from another seed, found a lower form, by over 0.02 J/m², in 3 of 34 films with an ending or moved ions that keep their phase. The largest gain was 0.09 J/m², or 8% of their mean surface energy. The records give the forms so found, but a film with no such start may have missed as much."], "members": [{"member": "3 × (HF taken up) on each face", "r²SCAN+rVV10": -0.96, "r²SCAN": -1.074, "PBEsol": -0.941, "LDA": -1.037, "one-shot HSE06": -1.042}, {"member": "5 × (HF taken up) on each face", "r²SCAN+rVV10": -2.142, "r²SCAN": -2.176, "PBEsol": -1.917, "LDA": -2.267, "one-shot HSE06": -2.013}], "agreement": {"margin": 0.02, "all methods": {"on_each_member's_sign": {"agree": 2, "disagree": 0}, "on_each_pair's_order": {"agree": 1, "disagree": 0}}, "r²SCAN against r²SCAN+rVV10": {"on_each_member's_sign": {"agree": 2, "disagree": 0}, "on_each_pair's_order": {"agree": 1, "disagree": 0}, "mean_difference": -0.074, "mean_absolute_difference_as_percent_of_the_mean_size": 4.8, "mean_absolute_difference_in_changes_between_members_as_percent_of_their_mean_size": 6.8}, "PBEsol against r²SCAN+rVV10": {"on_each_member's_sign": {"agree": 2, "disagree": 0}, "on_each_pair's_order": {"agree": 1, "disagree": 0}, "mean_difference": 0.122, "mean_absolute_difference_as_percent_of_the_mean_size": 7.9, "mean_absolute_difference_in_changes_between_members_as_percent_of_their_mean_size": 17.4}, "LDA against r²SCAN+rVV10": {"on_each_member's_sign": {"agree": 2, "disagree": 0}, "on_each_pair's_order": {"agree": 1, "disagree": 0}, "mean_difference": -0.101, "mean_absolute_difference_as_percent_of_the_mean_size": 6.5, "mean_absolute_difference_in_changes_between_members_as_percent_of_their_mean_size": 4.1}, "one-shot HSE06 against r²SCAN+rVV10": {"on_each_member's_sign": {"agree": 2, "disagree": 0}, "on_each_pair's_order": {"agree": 1, "disagree": 0}, "mean_difference": 0.0235, "mean_absolute_difference_as_percent_of_the_mean_size": 6.8, "mean_absolute_difference_in_changes_between_members_as_percent_of_their_mean_size": 17.9}}}, {"quantity": "the film's energy over the compound's usual crystal, against free HF at 0 K, in meV per cation", "methods_and_checks": ["Single points, in VASP unless another code is named, on r²SCAN+rVV10 structures that the learned potential PET-MAD searched, at 0 K with static nuclei. One-shot HSE06 is HSE06's energy and levels on r²SCAN+rVV10's orbitals, without self-consistency. It hasn't been checked against measurements. A search with twice the effort, from another seed, found a lower form, by over 0.02 J/m², in 3 of 34 films with an ending or moved ions that keep their phase. The largest gain was 0.09 J/m², or 8% of their mean surface energy. The records give the forms so found, but a film with no such start may have missed as much."], "members": [{"member": "3 × (HF taken up) on each face", "r²SCAN+rVV10": -273.3, "r²SCAN": -305.5, "PBEsol": -267.7, "LDA": -295.2, "one-shot HSE06": -296.5}, {"member": "5 × (HF taken up) on each face", "r²SCAN+rVV10": -609.7, "r²SCAN": -619.1, "PBEsol": -545.5, "LDA": -645.2, "one-shot HSE06": -572.8}], "agreement": {"margin": 3.0, "all methods": {"on_each_member's_sign": {"agree": 2, "disagree": 0}, "on_each_pair's_order": {"agree": 1, "disagree": 0}}, "r²SCAN against r²SCAN+rVV10": {"on_each_member's_sign": {"agree": 2, "disagree": 0}, "on_each_pair's_order": {"agree": 1, "disagree": 0}, "mean_difference": -20.8, "mean_absolute_difference_as_percent_of_the_mean_size": 4.7, "mean_absolute_difference_in_changes_between_members_as_percent_of_their_mean_size": 6.8}, "PBEsol against r²SCAN+rVV10": {"on_each_member's_sign": {"agree": 2, "disagree": 0}, "on_each_pair's_order": {"agree": 1, "disagree": 0}, "mean_difference": 34.9, "mean_absolute_difference_as_percent_of_the_mean_size": 7.9, "mean_absolute_difference_in_changes_between_members_as_percent_of_their_mean_size": 17.4}, "LDA against r²SCAN+rVV10": {"on_each_member's_sign": {"agree": 2, "disagree": 0}, "on_each_pair's_order": {"agree": 1, "disagree": 0}, "mean_difference": -28.7, "mean_absolute_difference_as_percent_of_the_mean_size": 6.5, "mean_absolute_difference_in_changes_between_members_as_percent_of_their_mean_size": 4.0}, "one-shot HSE06 against r²SCAN+rVV10": {"on_each_member's_sign": {"agree": 2, "disagree": 0}, "on_each_pair's_order": {"agree": 1, "disagree": 0}, "mean_difference": 6.85, "mean_absolute_difference_as_percent_of_the_mean_size": 6.8, "mean_absolute_difference_in_changes_between_members_as_percent_of_their_mean_size": 17.9}}}, {"quantity": "the energy of the change from the bare film, against free HF at 0 K, in eV for each (HF taken up)", "methods_and_checks": ["Single points, in VASP unless another code is named, on r²SCAN+rVV10 structures that the learned potential PET-MAD searched, at 0 K with static nuclei. One-shot HSE06 is HSE06's energy and levels on r²SCAN+rVV10's orbitals, without self-consistency. It hasn't been checked against measurements. A search with twice the effort, from another seed, found a lower form, by over 0.02 J/m², in 3 of 34 films with an ending or moved ions that keep their phase. The largest gain was 0.09 J/m², or 8% of their mean surface energy. The records give the forms so found, but a film with no such start may have missed as much."], "members": [{"member": "3 × (HF taken up) on each face", "r²SCAN+rVV10": -2.154, "r²SCAN": -2.077, "PBEsol": -1.891, "LDA": -2.154, "one-shot HSE06": -1.953}, {"member": "5 × (HF taken up) on each face", "r²SCAN+rVV10": -2.1, "r²SCAN": -1.999, "PBEsol": -1.801, "LDA": -2.133, "one-shot HSE06": -1.835}], "agreement": {"margin": 0.03, "all methods": {"on_each_member's_sign": {"agree": 2, "disagree": 0}, "on_each_pair's_order": {"agree": 0, "disagree": 0, "too_close_to_tell": 1}}, "r²SCAN against r²SCAN+rVV10": {"on_each_member's_sign": {"agree": 2, "disagree": 0}, "on_each_pair's_order": {"agree": 1, "disagree": 0}, "mean_difference": 0.089, "mean_absolute_difference_as_percent_of_the_mean_size": 4.2, "mean_absolute_difference_in_changes_between_members_as_percent_of_their_mean_size": 44.4}, "PBEsol against r²SCAN+rVV10": {"on_each_member's_sign": {"agree": 2, "disagree": 0}, "on_each_pair's_order": {"agree": 1, "disagree": 0}, "mean_difference": 0.281, "mean_absolute_difference_as_percent_of_the_mean_size": 13.2, "mean_absolute_difference_in_changes_between_members_as_percent_of_their_mean_size": 66.7}, "LDA against r²SCAN+rVV10": {"on_each_member's_sign": {"agree": 2, "disagree": 0}, "on_each_pair's_order": {"agree": 0, "disagree": 0, "too_close_to_tell": 1}, "mean_difference": -0.0165, "mean_absolute_difference_as_percent_of_the_mean_size": 0.8, "mean_absolute_difference_in_changes_between_members_as_percent_of_their_mean_size": 61.1}, "one-shot HSE06 against r²SCAN+rVV10": {"on_each_member's_sign": {"agree": 2, "disagree": 0}, "on_each_pair's_order": {"agree": 1, "disagree": 0}, "mean_difference": 0.233, "mean_absolute_difference_as_percent_of_the_mean_size": 11.0, "mean_absolute_difference_in_changes_between_members_as_percent_of_their_mean_size": 118.5}}}, {"quantity": "the mean surface energy of its two faces, against free NH3 at 0 K, in J/m²", "methods_and_checks": ["Single points, in VASP unless another code is named, on r²SCAN+rVV10 structures that the learned potential PET-MAD searched, at 0 K with static nuclei. One-shot HSE06 is HSE06's energy and levels on r²SCAN+rVV10's orbitals, without self-consistency. r²SCAN+rVV10's adsorption energies of water, with no vibrations, against 10 heats measured on oxides' powders: 39% off on average (our mark is 25%), and 10 are too large in size; the changes between them are 59% off (mark 50%), and 26 of 33 go the right way. This missed our marks. r²SCAN+rVV10's adsorption energies of water and ammonia, with no vibrations, against 6 from thermal desorption off single faces of TiO2 and MgO: 24% off on average (our mark is 25%), and 5 are too large in size; the changes between them are 40% off (mark 50%), and 6 of 6 go the right way. This met our marks. r²SCAN+rVV10's surface energies with water, against 7 measured on powders: 62% off on average (our mark is 25%), and 0 are too large in size; the changes between them are 92% off (mark 50%), and 13 of 17 go the right way. This missed our marks. A search with twice the effort, from another seed, found a lower form, by over 0.02 J/m², in 3 of 34 films with an ending or moved ions that keep their phase. The largest gain was 0.09 J/m², or 8% of their mean surface energy. The records give the forms so found, but a film with no such start may have missed as much."], "members": [{"member": "1 × (NH3 taken up) on each face", "r²SCAN+rVV10": 0.679, "r²SCAN": 0.532, "PBEsol": 0.534, "LDA": 0.605, "one-shot HSE06": 0.461}, {"member": "3 × (NH3 taken up) on each face", "note": "Some of its molecules are on no cation, and its levels depend on how those are turned, so they aren't compared.", "r²SCAN+rVV10": 0.274, "r²SCAN": 0.208, "PBEsol": 0.206, "LDA": 0.118, "one-shot HSE06": 0.214}], "agreement": {"margin": 0.02, "all methods": {"on_each_member's_sign": {"agree": 2, "disagree": 0}, "on_each_pair's_order": {"agree": 1, "disagree": 0}}, "r²SCAN against r²SCAN+rVV10": {"on_each_member's_sign": {"agree": 2, "disagree": 0}, "on_each_pair's_order": {"agree": 1, "disagree": 0}, "mean_difference": -0.107, "mean_absolute_difference_as_percent_of_the_mean_size": 22.4, "mean_absolute_difference_in_changes_between_members_as_percent_of_their_mean_size": 20.0}, "PBEsol against r²SCAN+rVV10": {"on_each_member's_sign": {"agree": 2, "disagree": 0}, "on_each_pair's_order": {"agree": 1, "disagree": 0}, "mean_difference": -0.107, "mean_absolute_difference_as_percent_of_the_mean_size": 22.4, "mean_absolute_difference_in_changes_between_members_as_percent_of_their_mean_size": 19.0}, "LDA against r²SCAN+rVV10": {"on_each_member's_sign": {"agree": 2, "disagree": 0}, "on_each_pair's_order": {"agree": 1, "disagree": 0}, "mean_difference": -0.115, "mean_absolute_difference_as_percent_of_the_mean_size": 24.1, "mean_absolute_difference_in_changes_between_members_as_percent_of_their_mean_size": 20.2}, "one-shot HSE06 against r²SCAN+rVV10": {"on_each_member's_sign": {"agree": 2, "disagree": 0}, "on_each_pair's_order": {"agree": 1, "disagree": 0}, "mean_difference": -0.139, "mean_absolute_difference_as_percent_of_the_mean_size": 29.2, "mean_absolute_difference_in_changes_between_members_as_percent_of_their_mean_size": 39.0}}}, {"quantity": "the film's energy over the compound's usual crystal, against free NH3 at 0 K, in meV per cation", "methods_and_checks": ["Single points, in VASP unless another code is named, on r²SCAN+rVV10 structures that the learned potential PET-MAD searched, at 0 K with static nuclei. One-shot HSE06 is HSE06's energy and levels on r²SCAN+rVV10's orbitals, without self-consistency. r²SCAN+rVV10's adsorption energies of water, with no vibrations, against 10 heats measured on oxides' powders: 39% off on average (our mark is 25%), and 10 are too large in size; the changes between them are 59% off (mark 50%), and 26 of 33 go the right way. This missed our marks. r²SCAN+rVV10's adsorption energies of water and ammonia, with no vibrations, against 6 from thermal desorption off single faces of TiO2 and MgO: 24% off on average (our mark is 25%), and 5 are too large in size; the changes between them are 40% off (mark 50%), and 6 of 6 go the right way. This met our marks. r²SCAN+rVV10's surface energies with water, against 7 measured on powders: 62% off on average (our mark is 25%), and 0 are too large in size; the changes between them are 92% off (mark 50%), and 13 of 17 go the right way. This missed our marks. A search with twice the effort, from another seed, found a lower form, by over 0.02 J/m², in 3 of 34 films with an ending or moved ions that keep their phase. The largest gain was 0.09 J/m², or 8% of their mean surface energy. The records give the forms so found, but a film with no such start may have missed as much."], "members": [{"member": "1 × (NH3 taken up) on each face", "r²SCAN+rVV10": 193.3, "r²SCAN": 151.4, "PBEsol": 151.9, "LDA": 172.3, "one-shot HSE06": 131.2}, {"member": "3 × (NH3 taken up) on each face", "note": "Some of its molecules are on no cation, and its levels depend on how those are turned, so they aren't compared.", "r²SCAN+rVV10": 78.0, "r²SCAN": 59.2, "PBEsol": 58.5, "LDA": 33.5, "one-shot HSE06": 60.8}], "agreement": {"margin": 3.0, "all methods": {"on_each_member's_sign": {"agree": 2, "disagree": 0}, "on_each_pair's_order": {"agree": 1, "disagree": 0}}, "r²SCAN against r²SCAN+rVV10": {"on_each_member's_sign": {"agree": 2, "disagree": 0}, "on_each_pair's_order": {"agree": 1, "disagree": 0}, "mean_difference": -30.4, "mean_absolute_difference_as_percent_of_the_mean_size": 22.4, "mean_absolute_difference_in_changes_between_members_as_percent_of_their_mean_size": 20.0}, "PBEsol against r²SCAN+rVV10": {"on_each_member's_sign": {"agree": 2, "disagree": 0}, "on_each_pair's_order": {"agree": 1, "disagree": 0}, "mean_difference": -30.5, "mean_absolute_difference_as_percent_of_the_mean_size": 22.4, "mean_absolute_difference_in_changes_between_members_as_percent_of_their_mean_size": 19.0}, "LDA against r²SCAN+rVV10": {"on_each_member's_sign": {"agree": 2, "disagree": 0}, "on_each_pair's_order": {"agree": 1, "disagree": 0}, "mean_difference": -32.8, "mean_absolute_difference_as_percent_of_the_mean_size": 24.1, "mean_absolute_difference_in_changes_between_members_as_percent_of_their_mean_size": 20.4}, "one-shot HSE06 against r²SCAN+rVV10": {"on_each_member's_sign": {"agree": 2, "disagree": 0}, "on_each_pair's_order": {"agree": 1, "disagree": 0}, "mean_difference": -39.7, "mean_absolute_difference_as_percent_of_the_mean_size": 29.2, "mean_absolute_difference_in_changes_between_members_as_percent_of_their_mean_size": 38.9}}}, {"quantity": "the energy of the change from the bare film, against free NH3 at 0 K, in eV for each (NH3 taken up)", "methods_and_checks": ["Single points, in VASP unless another code is named, on r²SCAN+rVV10 structures that the learned potential PET-MAD searched, at 0 K with static nuclei. One-shot HSE06 is HSE06's energy and levels on r²SCAN+rVV10's orbitals, without self-consistency. r²SCAN+rVV10's adsorption energies of water, with no vibrations, against 10 heats measured on oxides' powders: 39% off on average (our mark is 25%), and 10 are too large in size; the changes between them are 59% off (mark 50%), and 26 of 33 go the right way. This missed our marks. r²SCAN+rVV10's adsorption energies of water and ammonia, with no vibrations, against 6 from thermal desorption off single faces of TiO2 and MgO: 24% off on average (our mark is 25%), and 5 are too large in size; the changes between them are 40% off (mark 50%), and 6 of 6 go the right way. This met our marks. r²SCAN+rVV10's surface energies with water, against 7 measured on powders: 62% off on average (our mark is 25%), and 0 are too large in size; the changes between them are 92% off (mark 50%), and 13 of 17 go the right way. This missed our marks. A search with twice the effort, from another seed, found a lower form, by over 0.02 J/m², in 3 of 34 films with an ending or moved ions that keep their phase. The largest gain was 0.09 J/m², or 8% of their mean surface energy. The records give the forms so found, but a film with no such start may have missed as much."], "members": [{"member": "1 × (NH3 taken up) on each face", "r²SCAN+rVV10": -0.864, "r²SCAN": -0.749, "PBEsol": -0.638, "LDA": -0.854, "one-shot HSE06": -0.726}, {"member": "3 × (NH3 taken up) on each face", "note": "Some of its molecules are on no cation, and its levels depend on how those are turned, so they aren't compared.", "r²SCAN+rVV10": -0.749, "r²SCAN": -0.619, "PBEsol": -0.586, "LDA": -0.84, "one-shot HSE06": -0.524}], "agreement": {"margin": 0.03, "all methods": {"on_each_member's_sign": {"agree": 2, "disagree": 0}, "on_each_pair's_order": {"agree": 0, "disagree": 0, "too_close_to_tell": 1}}, "r²SCAN against r²SCAN+rVV10": {"on_each_member's_sign": {"agree": 2, "disagree": 0}, "on_each_pair's_order": {"agree": 1, "disagree": 0}, "mean_difference": 0.122, "mean_absolute_difference_as_percent_of_the_mean_size": 15.2, "mean_absolute_difference_in_changes_between_members_as_percent_of_their_mean_size": 13.0}, "PBEsol against r²SCAN+rVV10": {"on_each_member's_sign": {"agree": 2, "disagree": 0}, "on_each_pair's_order": {"agree": 1, "disagree": 0}, "mean_difference": 0.195, "mean_absolute_difference_as_percent_of_the_mean_size": 24.1, "mean_absolute_difference_in_changes_between_members_as_percent_of_their_mean_size": 54.8}, "LDA against r²SCAN+rVV10": {"on_each_member's_sign": {"agree": 2, "disagree": 0}, "on_each_pair's_order": {"agree": 0, "disagree": 0, "too_close_to_tell": 1}, "mean_difference": -0.0405, "mean_absolute_difference_as_percent_of_the_mean_size": 6.3, "mean_absolute_difference_in_changes_between_members_as_percent_of_their_mean_size": 87.8}, "one-shot HSE06 against r²SCAN+rVV10": {"on_each_member's_sign": {"agree": 2, "disagree": 0}, "on_each_pair's_order": {"agree": 1, "disagree": 0}, "mean_difference": 0.181, "mean_absolute_difference_as_percent_of_the_mean_size": 22.5, "mean_absolute_difference_in_changes_between_members_as_percent_of_their_mean_size": 75.7}}}, {"quantity": "the mean surface energy of its two faces, against free HF and H2O at 0 K, in J/m²", "methods_and_checks": ["Single points, in VASP unless another code is named, on r²SCAN+rVV10 structures that the learned potential PET-MAD searched, at 0 K with static nuclei. One-shot HSE06 is HSE06's energy and levels on r²SCAN+rVV10's orbitals, without self-consistency. It hasn't been checked against measurements. A search with twice the effort, from another seed, found a lower form, by over 0.02 J/m², in 3 of 34 films with an ending or moved ions that keep their phase. The largest gain was 0.09 J/m², or 8% of their mean surface energy. The records give the forms so found, but a film with no such start may have missed as much."], "members": [{"member": "1 × (O replaced by 2 F) on each face", "r²SCAN+rVV10": -0.019, "r²SCAN": -0.192, "PBEsol": -0.149, "LDA": -0.075, "one-shot HSE06": -0.249}, {"member": "3 × (O replaced by 2 F) on each face", "r²SCAN+rVV10": -1.615, "r²SCAN": -1.742, "PBEsol": -1.494, "LDA": -1.6, "one-shot HSE06": -1.682}], "agreement": {"margin": 0.02, "all methods": {"on_each_member's_sign": {"agree": 1, "disagree": 0, "too_close_to_tell": 1}, "on_each_pair's_order": {"agree": 1, "disagree": 0}}, "r²SCAN against r²SCAN+rVV10": {"on_each_member's_sign": {"agree": 1, "disagree": 0, "too_close_to_tell": 1}, "on_each_pair's_order": {"agree": 1, "disagree": 0}, "mean_difference": -0.15, "mean_absolute_difference_as_percent_of_the_mean_size": 18.4, "mean_absolute_difference_in_changes_between_members_as_percent_of_their_mean_size": 2.9}, "PBEsol against r²SCAN+rVV10": {"on_each_member's_sign": {"agree": 1, "disagree": 0, "too_close_to_tell": 1}, "on_each_pair's_order": {"agree": 1, "disagree": 0}, "mean_difference": -0.0045, "mean_absolute_difference_as_percent_of_the_mean_size": 15.4, "mean_absolute_difference_in_changes_between_members_as_percent_of_their_mean_size": 15.7}, "LDA against r²SCAN+rVV10": {"on_each_member's_sign": {"agree": 1, "disagree": 0, "too_close_to_tell": 1}, "on_each_pair's_order": {"agree": 1, "disagree": 0}, "mean_difference": -0.0205, "mean_absolute_difference_as_percent_of_the_mean_size": 4.3, "mean_absolute_difference_in_changes_between_members_as_percent_of_their_mean_size": 4.4}, "one-shot HSE06 against r²SCAN+rVV10": {"on_each_member's_sign": {"agree": 1, "disagree": 0, "too_close_to_tell": 1}, "on_each_pair's_order": {"agree": 1, "disagree": 0}, "mean_difference": -0.148, "mean_absolute_difference_as_percent_of_the_mean_size": 18.2, "mean_absolute_difference_in_changes_between_members_as_percent_of_their_mean_size": 10.2}}}, {"quantity": "the film's energy over the compound's usual crystal, against free HF and H2O at 0 K, in meV per cation", "methods_and_checks": ["Single points, in VASP unless another code is named, on r²SCAN+rVV10 structures that the learned potential PET-MAD searched, at 0 K with static nuclei. One-shot HSE06 is HSE06's energy and levels on r²SCAN+rVV10's orbitals, without self-consistency. It hasn't been checked against measurements. A search with twice the effort, from another seed, found a lower form, by over 0.02 J/m², in 3 of 34 films with an ending or moved ions that keep their phase. The largest gain was 0.09 J/m², or 8% of their mean surface energy. The records give the forms so found, but a film with no such start may have missed as much."], "members": [{"member": "1 × (O replaced by 2 F) on each face", "r²SCAN+rVV10": -5.3, "r²SCAN": -54.6, "PBEsol": -42.5, "LDA": -21.3, "one-shot HSE06": -70.9}, {"member": "3 × (O replaced by 2 F) on each face", "r²SCAN+rVV10": -459.6, "r²SCAN": -495.6, "PBEsol": -425.2, "LDA": -455.2, "one-shot HSE06": -478.5}], "agreement": {"margin": 3.0, "all methods": {"on_each_member's_sign": {"agree": 2, "disagree": 0}, "on_each_pair's_order": {"agree": 1, "disagree": 0}}, "r²SCAN against r²SCAN+rVV10": {"on_each_member's_sign": {"agree": 2, "disagree": 0}, "on_each_pair's_order": {"agree": 1, "disagree": 0}, "mean_difference": -42.7, "mean_absolute_difference_as_percent_of_the_mean_size": 18.3, "mean_absolute_difference_in_changes_between_members_as_percent_of_their_mean_size": 2.9}, "PBEsol against r²SCAN+rVV10": {"on_each_member's_sign": {"agree": 2, "disagree": 0}, "on_each_pair's_order": {"agree": 1, "disagree": 0}, "mean_difference": -1.4, "mean_absolute_difference_as_percent_of_the_mean_size": 15.4, "mean_absolute_difference_in_changes_between_members_as_percent_of_their_mean_size": 15.8}, "LDA against r²SCAN+rVV10": {"on_each_member's_sign": {"agree": 2, "disagree": 0}, "on_each_pair's_order": {"agree": 1, "disagree": 0}, "mean_difference": -5.8, "mean_absolute_difference_as_percent_of_the_mean_size": 4.4, "mean_absolute_difference_in_changes_between_members_as_percent_of_their_mean_size": 4.5}, "one-shot HSE06 against r²SCAN+rVV10": {"on_each_member's_sign": {"agree": 2, "disagree": 0}, "on_each_pair's_order": {"agree": 1, "disagree": 0}, "mean_difference": -42.2, "mean_absolute_difference_as_percent_of_the_mean_size": 18.2, "mean_absolute_difference_in_changes_between_members_as_percent_of_their_mean_size": 10.3}}}, {"quantity": "the energy of the change from the bare film, against free HF and H2O at 0 K, in eV for each (O replaced by 2 F)", "methods_and_checks": ["Single points, in VASP unless another code is named, on r²SCAN+rVV10 structures that the learned potential PET-MAD searched, at 0 K with static nuclei. One-shot HSE06 is HSE06's energy and levels on r²SCAN+rVV10's orbitals, without self-consistency. It hasn't been checked against measurements. A search with twice the effort, from another seed, found a lower form, by over 0.02 J/m², in 3 of 34 films with an ending or moved ions that keep their phase. The largest gain was 0.09 J/m², or 8% of their mean surface energy. The records give the forms so found, but a film with no such start may have missed as much."], "members": [{"member": "1 × (O replaced by 2 F) on each face", "r²SCAN+rVV10": -3.248, "r²SCAN": -3.222, "PBEsol": -2.97, "LDA": -3.176, "one-shot HSE06": -3.152}, {"member": "3 × (O replaced by 2 F) on each face", "r²SCAN+rVV10": -2.9, "r²SCAN": -2.838, "PBEsol": -2.521, "LDA": -2.795, "one-shot HSE06": -2.681}], "agreement": {"margin": 0.03, "all methods": {"on_each_member's_sign": {"agree": 2, "disagree": 0}, "on_each_pair's_order": {"agree": 1, "disagree": 0}}, "r²SCAN against r²SCAN+rVV10": {"on_each_member's_sign": {"agree": 2, "disagree": 0}, "on_each_pair's_order": {"agree": 1, "disagree": 0}, "mean_difference": 0.044, "mean_absolute_difference_as_percent_of_the_mean_size": 1.4, "mean_absolute_difference_in_changes_between_members_as_percent_of_their_mean_size": 10.3}, "PBEsol against r²SCAN+rVV10": {"on_each_member's_sign": {"agree": 2, "disagree": 0}, "on_each_pair's_order": {"agree": 1, "disagree": 0}, "mean_difference": 0.329, "mean_absolute_difference_as_percent_of_the_mean_size": 10.7, "mean_absolute_difference_in_changes_between_members_as_percent_of_their_mean_size": 29.0}, "LDA against r²SCAN+rVV10": {"on_each_member's_sign": {"agree": 2, "disagree": 0}, "on_each_pair's_order": {"agree": 1, "disagree": 0}, "mean_difference": 0.0885, "mean_absolute_difference_as_percent_of_the_mean_size": 2.9, "mean_absolute_difference_in_changes_between_members_as_percent_of_their_mean_size": 9.5}, "one-shot HSE06 against r²SCAN+rVV10": {"on_each_member's_sign": {"agree": 2, "disagree": 0}, "on_each_pair's_order": {"agree": 1, "disagree": 0}, "mean_difference": 0.157, "mean_absolute_difference_as_percent_of_the_mean_size": 5.1, "mean_absolute_difference_in_changes_between_members_as_percent_of_their_mean_size": 35.3}}}, {"quantity": "the mean surface energy of its two faces, against free NH3 and H2O at 0 K, in J/m²", "methods_and_checks": ["Single points, in VASP unless another code is named, on r²SCAN+rVV10 structures that the learned potential PET-MAD searched, at 0 K with static nuclei. One-shot HSE06 is HSE06's energy and levels on r²SCAN+rVV10's orbitals, without self-consistency. It hasn't been checked against measurements. A search with twice the effort, from another seed, found a lower form, by over 0.02 J/m², in 3 of 34 films with an ending or moved ions that keep their phase. The largest gain was 0.09 J/m², or 8% of their mean surface energy. The records give the forms so found, but a film with no such start may have missed as much."], "members": [{"member": "3 × (O replaced by NH) on each face", "r²SCAN+rVV10": 2.295, "r²SCAN": 2.144, "PBEsol": 2.007, "LDA": 2.138, "one-shot HSE06": 1.981}, {"member": "1 × (3 O replaced by 2 N) on each face", "r²SCAN+rVV10": 3.063, "r²SCAN": 2.861, "PBEsol": 2.664, "LDA": 2.916, "one-shot HSE06": 2.68}], "agreement": {"margin": 0.02, "all methods": {"on_each_member's_sign": {"agree": 2, "disagree": 0}, "on_each_pair's_order": {"agree": 1, "disagree": 0}}, "r²SCAN against r²SCAN+rVV10": {"on_each_member's_sign": {"agree": 2, "disagree": 0}, "on_each_pair's_order": {"agree": 1, "disagree": 0}, "mean_difference": -0.176, "mean_absolute_difference_as_percent_of_the_mean_size": 6.6, "mean_absolute_difference_in_changes_between_members_as_percent_of_their_mean_size": 6.6}, "PBEsol against r²SCAN+rVV10": {"on_each_member's_sign": {"agree": 2, "disagree": 0}, "on_each_pair's_order": {"agree": 1, "disagree": 0}, "mean_difference": -0.343, "mean_absolute_difference_as_percent_of_the_mean_size": 12.8, "mean_absolute_difference_in_changes_between_members_as_percent_of_their_mean_size": 14.5}, "LDA against r²SCAN+rVV10": {"on_each_member's_sign": {"agree": 2, "disagree": 0}, "on_each_pair's_order": {"agree": 1, "disagree": 0}, "mean_difference": -0.152, "mean_absolute_difference_as_percent_of_the_mean_size": 5.7, "mean_absolute_difference_in_changes_between_members_as_percent_of_their_mean_size": 1.3}, "one-shot HSE06 against r²SCAN+rVV10": {"on_each_member's_sign": {"agree": 2, "disagree": 0}, "on_each_pair's_order": {"agree": 1, "disagree": 0}, "mean_difference": -0.348, "mean_absolute_difference_as_percent_of_the_mean_size": 13.0, "mean_absolute_difference_in_changes_between_members_as_percent_of_their_mean_size": 9.0}}}, {"quantity": "the film's energy over the compound's usual crystal, against free NH3 and H2O at 0 K, in meV per cation", "methods_and_checks": ["Single points, in VASP unless another code is named, on r²SCAN+rVV10 structures that the learned potential PET-MAD searched, at 0 K with static nuclei. One-shot HSE06 is HSE06's energy and levels on r²SCAN+rVV10's orbitals, without self-consistency. It hasn't been checked against measurements. A search with twice the effort, from another seed, found a lower form, by over 0.02 J/m², in 3 of 34 films with an ending or moved ions that keep their phase. The largest gain was 0.09 J/m², or 8% of their mean surface energy. The records give the forms so found, but a film with no such start may have missed as much."], "members": [{"member": "3 × (O replaced by NH) on each face", "r²SCAN+rVV10": 653.1, "r²SCAN": 610.2, "PBEsol": 571.3, "LDA": 608.3, "one-shot HSE06": 563.7}, {"member": "1 × (3 O replaced by 2 N) on each face", "r²SCAN+rVV10": 871.7, "r²SCAN": 814.3, "PBEsol": 758.2, "LDA": 829.8, "one-shot HSE06": 762.8}], "agreement": {"margin": 3.0, "all methods": {"on_each_member's_sign": {"agree": 2, "disagree": 0}, "on_each_pair's_order": {"agree": 1, "disagree": 0}}, "r²SCAN against r²SCAN+rVV10": {"on_each_member's_sign": {"agree": 2, "disagree": 0}, "on_each_pair's_order": {"agree": 1, "disagree": 0}, "mean_difference": -50.2, "mean_absolute_difference_as_percent_of_the_mean_size": 6.6, "mean_absolute_difference_in_changes_between_members_as_percent_of_their_mean_size": 6.6}, "PBEsol against r²SCAN+rVV10": {"on_each_member's_sign": {"agree": 2, "disagree": 0}, "on_each_pair's_order": {"agree": 1, "disagree": 0}, "mean_difference": -97.7, "mean_absolute_difference_as_percent_of_the_mean_size": 12.8, "mean_absolute_difference_in_changes_between_members_as_percent_of_their_mean_size": 14.5}, "LDA against r²SCAN+rVV10": {"on_each_member's_sign": {"agree": 2, "disagree": 0}, "on_each_pair's_order": {"agree": 1, "disagree": 0}, "mean_difference": -43.4, "mean_absolute_difference_as_percent_of_the_mean_size": 5.7, "mean_absolute_difference_in_changes_between_members_as_percent_of_their_mean_size": 1.3}, "one-shot HSE06 against r²SCAN+rVV10": {"on_each_member's_sign": {"agree": 2, "disagree": 0}, "on_each_pair's_order": {"agree": 1, "disagree": 0}, "mean_difference": -99.2, "mean_absolute_difference_as_percent_of_the_mean_size": 13.0, "mean_absolute_difference_in_changes_between_members_as_percent_of_their_mean_size": 8.9}}}]}